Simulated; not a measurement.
{"formula": "HfPtSn", "space_group": "F-43m", "property": "relaxed structure and ground state", "method": {"name": "LAK", "program": "VASP 6.6.1", "in_general": "The crystal is relaxed with density functional theory in VASP, a plane-wave PAW code, using LAK, a meta-GGA functional, with spin. DFT starts from a learned potential's guess (PET-MAD or PET-OMat) where that lies near the starting structure, and from the starting structure too where the guess goes far. A few collinear magnetic orders are tried wherever a moment survives, and the relaxation keeps the starting symmetry unless such an order lowers it. All this is at 0 K, for perfectly ordered crystals, without zero-point energy, spin–orbit coupling, a Hubbard U or long-range dispersion forces. VASP gives the energies, forces and stresses, and our own optimiser moves the atoms and the cell, with the stress corrected for the finite cutoff."}, "structure": {"cell": {"a": 6.41}, "sites": [["Hf", "4a", 0, 0, 0], ["Pt", "4c", 0.25, 0.25, 0.25], ["Sn", "4b", 0.5, 0.5, 0.5]], "relaxed_in": "LAK", "starting_structure": "a calculated one from the Open Quantum Materials Database", "before_relaxation": {"space_group": "F-43m", "cell": {"a": 6.37}, "sites": [["Hf", "4a", 0, 0, 0], ["Pt", "4c", 0.25, 0.25, 0.25], ["Sn", "4b", 0.5, 0.5, 0.5]]}}, "values": {"volume_Å3_per_atom": 21.95, "density_g_per_cm3": 12.41, "formation_energy_eV_per_atom": -1.001, "band_gap_eV": 1.19, "least_direct_gap_eV": 2.41, "magnetic_order": "none"}, "notes_on_the_results": {"notes": ["Relaxed HfPtSn: space group F-43m, 3 atoms in the primitive cell, 21.95 Å³ per atom, 12.41 g/cm³", "Neighbours: Hf has 4 Pt at 2.78 Å and 6 Sn at 3.21 Å. Pt has 4 Hf at 2.78 Å and 4 Sn at 2.78 Å. Sn has 4 Pt at 2.78 Å and 6 Hf at 3.21 Å.", "Formation energy: −1.001 eV per atom, from hcp Hf (space group P6_3/mmc), fcc Pt (space group Fm-3m, ferromagnetic in LAK, unlike the real metal) and grey Sn (space group Fd-3m).", "Magnetism: no moments survive from a start with parallel spins.", "Band gap (LAK): 1.19 eV, indirect, from Γ to X. The least direct gap is 2.41 eV, at a point near k = (0.35, 0.02, 0). Here k is in the reciprocal axes of the conventional cell."]}, "run_times": {"this_calculation": ["The learned potential PET-MAD, first guess at the structure, which DFT may not use (3 atoms): 14 s on 4 vCPUs (AMD EPYC).", "VASP, LAK single point, 2 runs (3 atoms): 50 s (4×4×4 k-mesh, spin-polarised, light settings) and 51 s (7×7×7 k-mesh) on 4 vCPUs (AMD EPYC).", "The learned potential PET-OMat, finite-difference Hessian to precondition DFT's relaxation (3 atoms): 10 s on 4 vCPUs (AMD EPYC).", "VASP, LAK relaxation (3 atoms, 4×4×4 k-mesh, 3 steps): 1.7 min on 4 vCPUs (AMD EPYC).", "VASP, LAK single point with band energies (3 atoms, 5×5×5 k-mesh, bands at 78 k-points): 2.3 min on 4 vCPUs (AMD EPYC).", "Together these used 24 vCPU-minutes."]}}